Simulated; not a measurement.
{"formula": "Ca3Pd2Si4", "space_group": "C2/m", "property": "optical response and colour of a metal", "method": {"name": "r²SCAN", "program": "dft", "known_error": "In our tests on 21 metals, its reflectance near 633 nm missed the measured one by 4 percentage points in the median, but by 19 to 28 in copper, TiN and AuAl₂, and in an earlier test by 38 in VN."}, "notes": ["The spectrum is that of independent particles, without local fields or spin–orbit coupling. The free electrons' damping isn't calculated, but taken as 0.1 eV. The transitions between bands are smeared by 0.1 eV, and their lifetimes, which would smooth peaks and dips, are left out.", "A reflectance is a flat surface's at normal incidence, and the colour is that of its mirror reflection in daylight. They and ε are means over polarisations. The film is free-standing and has that mean ε, and the sunlight is AM1.5G. The sphere is far smaller than the wavelength, and a value for a range is a mean over photon energy. The dip is the lowest clear local minimum from 390 to 750 nm, and its place is only rough.", "The lowest plasmon is taken as the first energy at which ε₁ rises through zero with an ε₂ under 2, or under 5 if that zero is sharp. The strongest peak of energy loss can lie far higher. Over 8 eV ε₁ often grazes zero, so the plasmon can be many eV wide, and another zero could have counted. Its energy hasn't been tested against measurement."], "values": {"unscreened_plasma_energy_of_free_electrons_eV": 3.67, "least_unscreened_plasma_energy_over_polarisations_eV": 1.87, "polarisation_of_plasmon_and_onset": "in the direction in which the crystal conducts best", "lowest_plasmon_eV": 14.44, "interband_onset_eV": null, "reflectance_percent": {"450 nm": 46, "550 nm": 44, "633 nm": 44, "650 nm": 46}, "permittivity_at_633_nm": {"ε1": 1.9, "ε2": 11}, "dip_in_reflectance": {"wavelength_nm": 510, "reflectance_percent": 41}, "interband_ε2": {"0.5 eV": 48, "0.75 eV": 29, "1 eV": 19, "1.25 eV": 16, "1.5 eV": 13, "2 eV": 11, "3 eV": 11, "5 eV": 6.8}, "colour_CIELAB": {"L*": 72, "a*": 2, "b*": -2, "C*": 3}, "sunlight_absorbed_by_an_opaque_piece_percent": 49, "daylight_through_a_10_nm_film_percent": 35, "width_of_hyperbolic_range_eV": 0.0, "absorption_of_a_small_sphere_in_water_um2_per_um3": {"400 to 700 nm": 18, "700 to 1350 nm": 7.6}, "mean_interband_ε2_from_800_to_2500_nm": 23}, "structure": {"cell": {"a": 10.524, "b": 4.196, "c": 8.317, "beta": 103.96}, "sites": [["Ca", "2a", 0, 0, 0], ["Ca", "4i", 0.3785, 0, 0.3017], ["Pd", "4i", 0.3234, 0, 0.6573], ["Si", "4i", 0.0972, 0, 0.4306], ["Si", "4i", 0.279, 0, 0.9317]], "relaxed_in": "r²SCAN", "starting_structure": "a calculated one from the Alexandria database"}, "ground_state": {"method": "r²SCAN", "program": "dft", "energy_above_hull_meV_per_atom": 97, "magnetic_order": "none"}, "notes_on_the_results": {"notes": ["The free electrons' plasma energy is 3.67 eV (4.9 along b, 3.5 at 23° from a and 1.9 at 37° from c). The plasmon is given for light polarised in the direction in which the crystal conducts best. That polarisation's ε₁ first rises through zero at 2.33 eV, but with an ε₂ of 9.9 that is too damped to count as a plasmon. The lowest zero that is sharp, or has little loss, is the plasmon at 14.44 eV.", "For light polarised in the direction in which the crystal conducts best, the ε₂ of the transitions between bands is already over 1 at 0.3 eV, the lowest energy that is looked at, so no onset is given. A clear window, in which it stays under 1 just above the plasmon, is looked for only where the plasmon lies under 5 eV.", "At 633 nm, by axis, ε is −2.8 + 11i along b, −0.15 + 12i at 11° from a and 8.6 + 11i at 25° from c. Depending on the polarisation, the reflectance runs from 39 to 50%, a contrast of 11 points.", "The absorption of a small sphere of it in water has no strong, clear peak between 0.5 and 5 eV, but rises to 66 μm² per μm³ by 5 eV. The sphere's plasmon needs ε₁ near −3.5 and a small ε₂.", "From 2.64 eV to 5.25 eV, ε₁ is negative for one polarisation and positive for another, and that is the widest of several such stretches. But to count as hyperbolic it has to be larger in size than ε₂ in both, and no such range is 0.05 eV wide. Within that stretch it comes nearest at 3.22 eV, where ε is −3.0 + 11i at 27° from c and 2.9 + 10i along b."]}, "run_times": {"this_property": ["r²SCAN single point with independent-particle optics (9 atoms, 384 k-points, 120 bands, k·p interpolation between the k-points): 24 s on 16 vCPUs (AMD EPYC)."]}}